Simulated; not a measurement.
{"formula": "Ag2Au4Ga3", "space_group": "Cmce", "property": "relaxed structure and formation energy", "method": {"name": "r²SCAN", "program": "our DFT code", "known_error": "On alloys and other crystals with few anions or none in our tests, it missed measured formation enthalpies by 0.05 eV per atom and volumes by 1.5% on average. Its competing phases and elements may have used any of our builds. Put on one zero, their energies agreed within 0.13 meV per atom in nine of ten, but about one magnetic run in fifty ended in another state."}, "notes": ["A learned potential took the relaxation's first steps, and DFT finished it. No distortion of lower symmetry was looked for, except any that an order of spins or orbitals brings, so the crystal may be unstable against one.", "The values with spin–orbit coupling rest on a further run, with no atom moved. All the others leave it out. In our tests on six compounds, our DFT code and VASP differed by 0.01 eV per atom on average in the coupling's effect on the formation energy.", "The hull is built from a list of measured and predicted phases of these elements, in the same method. Most of those were relaxed by a learned potential and then loosely by DFT, which in a few left the potential's cell as it was.", "In our tests the cohesive energies of 22 transition metals missed by 0.4 eV per atom on average, and a compound carries its elements' errors in proportion.", "The states at the Fermi level are averaged over about 0.1 eV.", "A label such as Au1 counts that element's sites, in the structure's order.", "The formation energy is relative to fcc Ag, fcc Au and α-Ga.", "Our list of phases has no other structure of this formula, so none was compared."], "values": {"formation_energy_eV_per_atom": -0.11, "energy_above_hull_meV_per_atom": 58, "cohesive_energy_eV_per_atom": 3.21, "band_gap_eV": 0.0, "states_at_fermi_level_per_eV_per_atom": 0.32, "unenhanced_sommerfeld_coefficient_mJ_per_K2_per_mol_of_atoms": 0.76, "density_g_per_cm3": 12.34, "volume_Å3_per_atom": 18.13, "magnetic_order": "none", "formation_energy_with_spin_orbit_eV_per_atom": -0.122, "band_gap_with_spin_orbit_eV": 0.0, "states_at_fermi_level_with_spin_orbit_per_eV_per_atom": 0.32, "dimensions_of_bonding": 3, "is_polar": false, "nearest_neighbours_Å": {"Au–Ga": 2.54, "Ag–Au": 2.87}, "neighbours": {"Ag": "7 Au (1 at 2.87, 4 at 2.99 and 2 at 3.26 Å), 5 Ga (1 at 2.98, 2 at 3.21 and 2 at 3.38 Å) and 3 Ag (1 at 3.01 and 2 at 3.39 Å)", "Au1": "3 Ga (2 at 2.58 and 1 at 2.68 Å), 4 Au (2 at 2.84 and 2 at 2.89 Å) and 4 Ag at 2.99 Å", "Au2": "5 Ga (2 at 2.54, 1 at 2.73 and 2 at 2.74 Å), 3 Ag (1 at 2.87 and 2 at 3.26 Å) and 2 Au at 2.89 Å", "Ga1": "6 Au (4 at 2.58 and 2 at 2.73 Å) and 6 Ag (2 at 2.98 and 4 at 3.21 Å) [icosahedron]", "Ga2": "5 Au (2 at 2.54, 1 at 2.68 and 2 at 2.74 Å), 2 Ga at 2.84 Å and 2 Ag at 3.38 Å"}, "lowest_mixture_of_other_formulas": [{"formula": "AuGa", "space_group": "Pnma", "share_of_atoms": 0.667, "formation_energy_eV_per_atom": -0.219, "structure_is_from": "the Materials Project"}, {"formula": "Ag3Au", "space_group": "Pm-3m", "share_of_atoms": 0.178, "formation_energy_eV_per_atom": -0.059, "structure_is_from": "the Materials Project"}, {"formula": "Ag4Au3", "space_group": "Immm", "share_of_atoms": 0.156, "formation_energy_eV_per_atom": -0.074, "structure_is_from": "Alexandria"}], "energy_above_that_mixture_meV_per_atom": 58}, "structure": {"cell": {"a": 5.682, "b": 16.121, "c": 7.126}, "sites": [["Ag", "8f", 0, 0.0768, 0.3802], ["Au", "8e", 0.25, 0.4243, 0.25], ["Au", "8f", 0, 0.1685, 0.0346], ["Ga", "4a", 0, 0, 0], ["Ga", "8e", 0.25, 0.2581, 0.25]], "relaxed_in": "r²SCAN", "before_relaxation": {"source": "a calculated one from the Alexandria database", "space_group": "Cmce", "cell": {"a": 5.761, "b": 16.576, "c": 7.126}, "sites": [["Ag", "8f", 0, 0.0742, 0.3796], ["Au", "8e", 0.25, 0.4229, 0.25], ["Au", "8f", 0, 0.1674, 0.039], ["Ga", "4a", 0, 0, 0], ["Ga", "8e", 0.25, 0.2595, 0.25]]}}, "notes_on_the_results": {"notes": ["No lower state came from starting with parallel spins."]}, "run_times": {"relaxation_and_ground_state": ["The learned potential PET-MAD, first guess at the structure, which DFT may not use (18 atoms): 14 s on 4 vCPUs (Intel Xeon).", "Our DFT code, r²SCAN single point, 2 runs (18 atoms): 34 s (120 k-points, light settings) and 45 s (36 k-points, spin-polarised) on 4 vCPUs (Intel Xeon).", "Our DFT code, r²SCAN single point, 3 runs (18 atoms): from 16 s (120 k-points, spin-polarised, light settings) to 20 s (270 k-points) on 16 vCPUs (Intel Xeon), summing to 56 s.", "Our DFT code, r²SCAN relaxation, 2 runs (18 atoms): 22 s (144 k-points, 4 steps) and 53 s (270 k-points, 6 steps) on 16 vCPUs (Intel Xeon).", "Our DFT code, r²SCAN single point with band energies (18 atoms, 144 k-points, bands at 134 k-points): 16 s on 16 vCPUs (AMD EPYC).", "Our DFT code, r²SCAN single point with density of states (18 atoms, 60 k-points, 480-point k-mesh for the density of states): 24 s on 16 vCPUs (Intel Xeon).", "Our DFT code, r²SCAN+SOC single point with density of states (18 atoms, 60 k-points, 480-point k-mesh for the density of states): 98 s on 16 vCPUs (Intel Xeon).", "Together these used 78 vCPU-minutes."]}}